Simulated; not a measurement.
{"formula": "Ag4Al5", "space_group": "C2/m", "property": "orbital make-up of the electronic states", "method": {"name": "r²SCAN, with Löwdin's projections of the states", "program": "our DFT code", "known_error": "In our tests on 61 crystals, our DFT code and VASP agreed within 0.05 eV on a centre and 1 point on a share nine times in ten, but another choice of orbitals often changes a share by 10 to 60% of itself, and typically moves a centre by 0.1 eV, or by 0.3 for an early metal's d and 0.7 for a metal's p."}, "notes": ["Our DFT code projects the states on free atoms' orbitals, made orthogonal by Löwdin's method, and our own script averages over energy, so counts and shares are approximate.", "A shell's centre is the mean energy of the middle 80% of its filled states, over all its element's atoms, and its marks are the means around their 10% and 90% points. Its count includes its share of the bonds, so a formally empty shell has one too.", "Energies are from the Fermi level, and states are counted down to −12 eV, or −17 for Al 3p. A shell may have gaps between its marks, so its centre is a mean and needn't be a level. Weight in a distant band can pull a mark far out, and the centre too.", "Densities of states are of both spins, and are converged to about 5%, except beside narrow peaks and in dips. Those at the Fermi level are averaged over about 0.1 eV, so beside a steep edge they take in its tail."], "caution": "Some of these results are doubtful; see the notes after them.", "values": {"filled_shells": {"Ag 4d": {"electrons_per_atom": 9.7, "centre_eV": -5.84, "lower_mark_eV": -7.0, "upper_mark_eV": -4.4}, "Al 3p": {"electrons_per_atom": 2.3, "centre_eV": -4.24, "lower_mark_eV": -8.3, "upper_mark_eV": -0.9}}, "states_at_the_fermi_level_per_eV_per_atom": 0.32, "mean_states_per_eV_per_atom_in_ranges_from_the_fermi_level": {"−1.5 to 0 eV": 0.3, "−0.3 to 0 eV": 0.32, "0 to 0.3 eV": 0.34, "0 to 1.5 eV": 0.32}, "shares_at_the_fermi_level_percent": {"Al 3p": 47, "Ag 4d": 10, "the rest": 43}, "states_at_the_fermi_level_per_eV_per_atom_of_its_element": {"Ag 4d": 0.074, "Al 3p": 0.27}}, "structure": {"cell": {"a": 9.371, "b": 2.95, "c": 11.446, "beta": 110.52}, "sites": [["Ag", "4i", 0.1074, 0, 0.438], ["Ag", "4i", 0.2204, 0, 0.8827], ["Al", "2a", 0, 0, 0], ["Al", "4i", 0.3327, 0, 0.3383], ["Al", "4i", 0.4453, 0, 0.7793]], "relaxed_in": "r²SCAN", "starting_structure": "a calculated one from the Alexandria database"}, "ground_state": {"method": "r²SCAN", "program": "our DFT code", "energy_above_hull_meV_per_atom": 53, "magnetic_order": "none"}, "notes_on_the_results": {"notes": ["Within 1.5 eV of the Fermi level the density of states, per eV and atom and averaged over about 0.1 eV, is highest (0.35) at +0.10 eV. Within 1.5 eV of the Fermi level it is lowest (0.28) at −1.25 eV.", "The rest of the states lies in shells that aren't named, such as most elements' outer s, or in no orbital, as between the atoms. At the Fermi level it is so large that the named shells are a poor description. Most metals' empty p shells aren't projected on, so their neighbours' counts and shares take in part of that weight.", "The remaining notes are on the crystal's structure and ground state.", "Another structure of this formula, one from Alexandria in space group P-1, lies 15 meV per atom below the crystal."]}, "run_times": {"this_property": ["Our DFT code, r²SCAN single point with density of states (9 atoms, 13×13×13 k-mesh, 23×23×23 k-mesh for the density of states): 2.6 min on 16 vCPUs (Intel Xeon)."]}}